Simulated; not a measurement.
{"formula": "BaCu2GeSe4", "space_group": "I222", "property": "effective masses", "method": {"name": "r²SCAN+rVV10 without spin–orbit coupling or phonons, as the bare bands' conductivity masses, averaged over each edge's carriers at 300 K", "program": "Our DFT code and BoltzTraP2 26.3.1"}, "notes": ["A carrier's mass is the harmonic mean over directions.", "The distance to the next band is the least at one k-point, among the states within 0.1 eV of the edge.", "Coordinates of k are in the reciprocal axes of the conventional cell.", "The remaining notes are on the crystal's structure and ground state.", "r²SCAN+rVV10 puts Cu's and Ag's filled d levels too high, so such a compound's gap is typically 0.6 to 1.1 eV too narrow, and can close."], "caution": "Some of these results are doubtful; see the notes after them.", "values": {"electron_mass_mₑ": 0.38, "electron_masses_by_direction_mₑ": {"along c": 0.3, "along a": 0.37, "along b": 0.53}, "electron_density_of_states_mass_mₑ": 0.37, "effective_density_of_conduction_states_at_300_K_per_cm3": 5.8e+18, "conduction_bottom_at": "zone-boundary point k = (0, 0, 1)", "distance_to_the_next_conduction_band_eV": 1.91, "hole_mass_mₑ": 0.53, "hole_masses_by_direction_mₑ": {"along b": 0.37, "along c": 0.53, "along a": 0.94}, "hole_density_of_states_mass_mₑ": 0.53, "effective_density_of_valence_states_at_300_K_per_cm3": 9.7e+18, "valence_top_at": "zone-boundary point k = (0, 0, 1)", "distance_to_the_next_valence_band_eV": 1.3}, "structure": {"cell": {"a": 6.514, "b": 7.543, "c": 8.254}, "sites": [["Ba", "2a", 0, 0, 0], ["Cu", "4j", 0, 0.5, 0.1586], ["Ge", "2c", 0, 0, 0.5], ["Se", "8k", 0.2133, 0.1788, 0.6665]], "relaxed_in": "r²SCAN+rVV10", "starting_structure": "a calculated one from the Alexandria database"}, "ground_state": {"method": "r²SCAN+rVV10", "program": "our DFT code", "energy_above_hull_meV_per_atom": 51, "magnetic_order": "none"}, "repeats": [{"of": "a calculation of effective masses", "report": ["Carrier masses, on the structure that our DFT code relaxed, by BoltzTraP2 on VASP's bands in r²SCAN+rVV10 without spin–orbit coupling, whose gap is 0.28 eV. They are averaged over the carriers in all of a band edge's valleys at 300 K, with one relaxation time. Below, k is in the reciprocal axes of the conventional cell.", "Electrons, whose edge lies at the zone-boundary point k = (0, 0, 1): 0.30 mₑ along c, 0.37 along a and 0.53 along b, with a harmonic mean of 0.38. Their density-of-states mass, with all bands and valleys, is 0.38 mₑ. At the edge's own wavevector, the next band lies 2.01 eV higher. Among the states within 0.1 eV of the edge, that vertical distance falls to about 1.91 eV.", "Holes, whose edge lies at the zone-boundary point k = (0, 0, 1): 0.37 mₑ along b, 0.53 along c and 0.93 along a, with a harmonic mean of 0.53. Their density-of-states mass, with all bands and valleys, is 0.53 mₑ. At the edge's own wavevector, the next band lies 1.40 eV lower. Among the states within 0.1 eV of the edge, that vertical distance falls to about 1.29 eV.", "Each run chooses its own uniform k-mesh, which here has 288 points, so part of any difference from another run may be the mesh's."], "run_times": {"this_calculation": ["BoltzTraP2, band interpolation and Boltzmann transport (8 atoms, 2 bands, 221 irreducible k-points): 11 s on 4 vCPUs (AMD EPYC)."]}}], "notes_on_the_results": {"notes": ["The gap of these bands, 0.27 eV, is well under HSE06's with spin–orbit coupling, 0.99, so their edges may be other states than the real ones, or have other shapes.", "The remaining notes are on the crystal's structure and ground state.", "Another structure of this formula, one from the Materials Project in space group P3_121, lies 40 meV per atom below the crystal."], "on_the_method": {"known_error": "These bands' gap is far from HSE06's, which our tests don't cover, and a light band's mass can then be off by a factor of two or more."}}, "run_times": {"this_property": ["Our DFT code, r²SCAN+rVV10 single point with band energies, 2 runs (8 atoms, 5×5×5 k-mesh): 21 s (bands at 27 k-points) and 28 s (bands at 54 k-points) on 4 vCPUs (Intel Xeon).", "Our DFT code, r²SCAN+rVV10 single point with band energies, 4 runs (8 atoms, 5×5×5 k-mesh): from 6 s (bands at 72 k-points) to 19 s (bands at 320 k-points) on 16 vCPUs (AMD EPYC), summing to 53 s.", "BoltzTraP2, band interpolation and Boltzmann transport (8 atoms, 2 bands, 217 irreducible k-points): 12 s on 4 vCPUs (AMD EPYC).", "Together these used 18 vCPU-minutes."]}}